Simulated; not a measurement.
{"formula": "TiPd6Au5", "space_group": "Cmmm", "property": "Bader charges", "method": {"name": "r²SCAN, with Bader's analysis of the density", "program": "our DFT code", "known_error": "In our tests on over 100 crystals, our DFT code's and VASP's mean charges of an element differed by 0.01 e in the median, and by about 0.3 e at most, in perchlorates, where our DFT code's match a calculation with all the electrons."}, "notes": ["Sites are numbered by element in the order of the structure's list, and are given only where an element's atoms differ by 0.05 e or more.", "A Bader charge is not an oxidation state: in a salt it's usually smaller, and in an alloy it also counts how the atoms share the space.", "Our own script averages the atoms' charges, and gives any maximum of the density on a bond between two like atoms of a non-metal or metalloid to those atoms.", "Electrons between the atoms, as in an electride, count as an atom's unless the density has a maximum there.", "The values leave out spin–orbit coupling."], "structure": {"cell": {"a": 4.061, "b": 12.172, "c": 7.731}, "sites": [["Ti", "2a", 0, 0, 0], ["Pd", "4l", 0, 0.5, 0.2365], ["Pd", "8n", 0, 0.1624, 0.2435], ["Au", "2d", 0, 0, 0.5], ["Au", "4i", 0, 0.3344, 0], ["Au", "4j", 0, 0.3345, 0.5]], "relaxed_in": "r²SCAN", "starting_structure": "a calculated one from the Alexandria database"}, "values": {"mean_charges_e": {"Ti": 1.64, "Pd": -0.1, "Au": -0.21}, "charges_of_unlike_sites_e": {"Pd1": -0.17, "Pd2": -0.07, "Au1": -0.11, "Au2": -0.34, "Au3": -0.12}, "mean_basin_volumes_Å3": {"Ti": 9.5, "Pd": 15.6, "Au": 17.6}}, "ground_state": {"method": "r²SCAN", "program": "our DFT code", "energy_above_hull_meV_per_atom": 0, "magnetic_order": "none"}, "run_times": {"this_property": ["Our DFT code, r²SCAN single point with Bader charges (12 atoms, 480 k-points): 24 s on 16 vCPUs (AMD EPYC)."]}}